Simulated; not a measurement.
{"material": "TaPt₂ on BeTe(001)", "family": "metallic compounds on III–V and II–VI semiconductors", "design": {"semiconductor": "BeTe", "face": "(001)", "contact": "TaPt2"}, "name": "TaPt₂ on BeTe(001)", "semiconductor": "BeTe", "semiconductor_face": "(001)", "contact": "TaPt2", "contact_structure": "relaxed from COD 1523693", "contact_space_group": "Cmcm", "spin": "none, so any magnetic order is left out", "terminating_element": null, "segregated_element": null, "method": "Periodic cells of alternating semiconductor and contact, each with two interfaces and its own orientation of the contact, which takes the strain. The learned potential PET-MAD chose each cell's endings and arrangement. Our DFT code then relaxed all but the semiconductor's middle in r²SCAN (PAW, 480 eV). A barrier joins r²SCAN's Fermi level to the bulk's HSE06 band edges through the electrostatic potential in that middle, with spin–orbit coupling in the valence edge. It and the interface energy are means of the cell's two interfaces. The interface energy is against the bulk semiconductor and the strained contact, whose strain energy is the learned potential's, at the chemical potentials given, which are in the middle of any range that is left free, and against the pure element for any added atoms. That with no reservoir has each cell at the potentials that favour it least, of those that the two crystals allow. A relaxation has settled once its forces are under 0.12 eV/Å and the next step promises under 0.03 eV, or once they are under 0.35 eV/Å and two steps have gained under 0.03 eV.", "check_against_measurements": {"summary": "This method failed its comparison with measurements on such contacts. Against 47 published barriers of cleanly laid contacts on III–V crystals, nearly all pure metals and two on an antimony-covered face, it was 0.30 eV off (root mean square), and 0.19 eV too low on average. The difference between two contacts on one crystal was 0.22 eV off, which is worse than the 0.17 eV of predicting none, though the difference between two semiconductors under one metal did beat that. These compounds, the ordered alloys and interface energies are unchecked. So these values are this method's, and aren't known to be a real contact's.", "properties": {}}, "notes": ["every interface is clean and at 0 K; the search lets the outer 3 to 4 Å of each crystal mix, which for a reactive metal can take up most or all of the contact, as that may be only 11 Å thick", "the search is short and can miss the lowest arrangement, and the barriers have no image lowering or band bending", "the k-mesh is shifted to leave out the zone's centre, so states at a band's very edge aren't sampled; a negative barrier means that the Fermi level lies in the band, and its size is rough", "VASP supplied the band edges' small steps from the k-mesh to the true extrema, and the spin–orbit shift", "the comparison with measurements above has no II–VI crystal; in a separate one, electron barriers on ZnS, ZnTe and CdTe were nearly 0.4 eV too low"], "caution": "Some of these results are doubtful; see the notes after them.", "electron_barrier_eV": 2.09, "hole_barrier_eV": 0.32, "hse06_band_gap_eV": 2.41, "interface_energy_J_per_m2": 1.21, "interface_energy_with_no_reservoir_J_per_m2": 1.45, "values_are": "means over the cells", "cells_without_a_result": 0, "barrier_standard_error_eV": 0.2, "barrier_standard_error_is": "from these cells' scatter", "chemical_potentials_against_the_elements_eV": {"Be": -0.47, "Te": -0.47, "Ta": -1.23, "Pt": -0.61}, "cells": [{"contact_face": "(001)", "contact_strains_percent": [-1.0, -4.3], "area_angstrom2": 96.1, "formula": "Be48Pt60Ta30Te54", "electron_barrier_eV": 2.25, "hole_barrier_eV": 0.16, "interface_energy_J_per_m2": 1.29, "rough_electron_barriers_at_the_semiconductors_upper_and_lower_faces_from_the_field_in_its_middle_eV": [1.93, 2.56], "k_mesh": [4, 2, 1], "largest_force_eV_per_angstrom": 0.089, "relaxation_settled": true, "thickest_mixed_layer_angstrom": 0.0, "contact_atoms": 90, "contact_atoms_over_3.6_angstrom_from_the_semiconductors": 61, "structure_from_the_learned_potential": {"lattice_angstrom": [[-8.005, 0.0, 0.0], [-4.002, -12.007, 0.0], [-2.322, -4.657, 40.046]], "species": ["Pt", "Pt", "Pt", "Pt", "Pt", "Ta", "Ta", "Ta", "Pt", "Pt", "Ta", "Ta", "Pt", "Pt", "Pt", "Pt", "Pt", "Pt", "Ta", "Pt", "Pt", "Pt", "Pt", "Ta", "Ta", "Pt", "Ta", "Pt", "Ta", "Pt", "Be", "Be", "Te", "Te", "Te", "Te", "Te", "Te", "Be", "Be", "Be", "Be", "Te", "Te", "Te", "Te", "Te", "Te", "Be", "Be", "Be", "Be", "Be", "Be", "Te", "Te", "Te", "Te", "Te", "Te", "Be", "Be", "Be", "Be", "Be", "Be", "Te", "Te", "Te", "Te", "Te", "Te", "Be", "Be", "Be", "Be", "Be", "Be", "Te", "Te", "Te", "Te", "Te", "Te", "Be", "Be", "Be", "Be", "Be", "Be", "Te", "Te", "Te", "Te", "Te", "Te", "Be", "Be", "Be", "Be", "Be", "Be", "Te", "Te", "Te", "Te", "Te", "Te", "Be", "Be", "Be", "Be", "Be", "Be", "Te", "Te", "Te", "Te", "Te", "Te", "Be", "Be", "Be", "Be", "Be", "Te", "Te", "Te", "Te", "Te", "Te", "Be", "Pt", "Pt", "Ta", "Ta", "Pt", "Pt", "Pt", "Ta", "Pt", "Pt", "Pt", "Ta", "Pt", "Ta", "Pt", "Pt", "Pt", "Pt", "Pt", "Ta", "Ta", "Ta", "Pt", "Ta", "Ta", "Pt", "Pt", "Pt", "Pt", "Pt", "Ta", "Ta", "Ta", "Ta", "Ta", "Pt", "Pt", "Pt", "Pt", "Pt", "Pt", "Pt", "Pt", "Pt", "Pt", "Ta", "Ta", "Ta", "Ta", "Ta", "Pt", "Pt", "Pt", "Pt", "Pt", "Pt", "Pt", "Pt", "Pt", "Pt"], "cartesian_positions_angstrom": [[-7.295, -1.037, -16.566], [-8.608, -3.397, -16.749], [-3.369, -8.199, -16.71], [-7.324, -5.841, -16.457], [-4.648, -10.555, -16.591], [-10.001, -5.812, -16.665], [-1.996, -0.98, -16.43], [-5.954, -3.386, -16.467], [-7.347, -10.665, -15.998], [-3.296, -3.425, -16.287], [-10.004, -10.567, -16.373], [-5.975, -8.192, -16.091], [-8.639, -8.185, -16.358], [-4.612, -5.77, -16.02], [-4.65, -1.035, -15.897], [-6.523, -4.545, -14.162], [-2.567, -6.958, -14.334], [-5.365, -11.716, -14.14], [-8.001, -2.176, -14.208], [-9.333, -4.548, -14.31], [-10.555, -11.847, -14.113], [-6.589, -9.289, -13.682], [-2.63, -2.144, -13.965], [-3.932, -9.396, -14.012], [-7.948, -6.908, -13.941], [-9.322, -9.389, -13.93], [-3.898, -4.554, -13.738], [-5.217, -7.005, -13.62], [-7.956, -11.789, -13.485], [-5.384, -2.245, -13.269], [-8.139, -4.193, -12.451], [-4.071, -12.016, -12.36], [-3.478, -1.67, -11.488], [-7.327, -2.12, -11.436], [-8.086, -9.954, -11.384], [-4.085, -5.912, -11.316], [-4.028, -9.94, -11.199], [-8.019, -6.168, -11.177], [-2.055, -6.0, -9.793], [-6.036, -9.984, -9.78], [-10.05, -10.026, -9.74], [-6.009, -5.936, -9.749], [-1.999, -3.956, -8.567], [-6.002, -12.026, -8.56], [-5.958, -0.049, -8.536], [-10.027, -8.002, -8.422], [-6.015, -7.983, -8.426], [-5.988, -3.942, -8.486], [-8.012, -4.022, -7.146], [-3.982, -11.994, -7.164], [-3.974, -4.012, -7.134], [-7.979, -11.988, -7.13], [-8.014, -7.991, -7.008], [-4.017, -8.011, -7.0], [-8.008, -5.987, -5.634], [-8.009, -1.999, -5.682], [-4.0, -5.993, -5.638], [-3.993, -1.995, -5.663], [-8.003, -10.01, -5.64], [-4.002, -10.028, -5.642], [-6.004, -10.006, -4.245], [-6.004, -6.004, -4.245], [-10.006, -10.006, -4.245], [-2.001, -6.004, -4.245], [-2.001, -2.001, -4.245], [-6.004, -2.001, -4.245], [-6.004, -8.005, -2.83], [-6.004, -4.002, -2.83], [-10.006, -8.005, -2.83], [-2.001, -4.002, -2.83], [-2.001, 0.0, -2.83], [-6.004, 0.0, -2.83], [-4.002, -12.007, -1.415], [-4.002, -8.005, -1.415], [-8.005, -12.007, -1.415], [-8.005, -8.005, -1.415], [-8.005, -4.002, -1.415], [-4.002, -4.002, -1.415], [-4.002, -10.006, 0.0], [-4.002, -6.004, 0.0], [-8.005, -10.006, 0.0], [-8.005, -6.004, 0.0], [-8.005, -2.001, 0.0], [-4.002, -2.001, 0.0], [-6.004, -2.001, 1.415], [-10.006, -10.006, 1.415], [-2.001, -2.001, 1.415], [-6.004, -10.006, 1.415], [-6.004, -6.004, 1.415], [-2.001, -6.004, 1.415], [-6.004, 0.0, 2.83], [-10.006, -8.005, 2.83], [-2.001, 0.0, 2.83], [-6.004, -8.005, 2.83], [-6.004, -4.002, 2.83], [-2.001, -4.002, 2.83], [-4.002, -4.002, 4.245], [-8.005, -12.007, 4.245], [-8.005, -4.002, 4.245], [-4.002, -12.007, 4.245], [-4.002, -8.005, 4.245], [-8.005, -8.005, 4.245], [-3.999, -2.003, 5.647], [-8.01, -10.016, 5.662], [-8.001, -1.992, 5.642], [-4.019, -10.012, 5.681], [-4.004, -6.005, 5.671], [-7.996, -6.001, 5.656], [-6.001, -2.065, 7.059], [-1.999, -2.071, 7.057], [-1.993, -5.917, 7.081], [-10.01, -10.013, 7.077], [-6.006, -5.928, 7.109], [-6.03, -10.016, 7.094], [-9.996, -8.0, 8.468], [-6.082, -3.962, 8.554], [-5.964, -0.046, 8.486], [-6.062, -8.006, 8.501], [-1.85, -3.967, 8.506], [-1.994, -0.042, 8.515], [-3.934, -3.97, 9.59], [-4.019, -7.996, 9.815], [-3.996, -0.015, 9.928], [-11.955, -11.995, 9.851], [-8.046, -8.031, 9.964], [-4.18, -5.93, 11.057], [-7.839, -10.052, 11.369], [-3.829, -9.993, 11.198], [-4.001, -2.05, 11.384], [-8.462, -6.019, 11.374], [-8.117, -1.822, 11.57], [-6.288, -4.896, 11.614], [-6.018, -3.04, 12.879], [-9.894, -10.301, 13.115], [-4.569, -0.722, 14.136], [-8.458, -7.92, 13.581], [-9.785, -5.508, 13.898], [-7.233, -10.389, 14.033], [-3.298, -3.121, 13.774], [-4.462, -5.59, 13.83], [-7.149, -0.648, 13.958], [-1.914, -0.748, 13.516], [-7.038, -5.39, 13.81], [-8.559, -3.102, 13.983], [-5.88, -7.985, 14.127], [-4.543, -10.291, 13.834], [-3.122, -7.891, 13.926], [-5.158, -1.965, 16.585], [-9.21, -9.234, 15.834], [-7.887, -6.858, 15.99], [-7.928, -11.569, 16.578], [-2.508, -6.779, 16.222], [-10.583, -11.587, 16.312], [-2.539, -1.986, 16.156], [-3.874, -4.391, 16.098], [-6.582, -9.168, 16.448], [-6.469, -4.322, 16.196], [-9.145, -4.355, 16.399], [-7.857, -1.984, 16.277], [-5.174, -6.744, 16.538], [-5.261, -11.58, 15.996], [-3.916, -9.22, 16.205], [-4.496, -0.756, 18.963], [-4.529, -10.368, 18.571], [-8.531, -7.95, 18.625], [-4.542, -5.534, 18.776], [-8.48, -3.156, 18.739], [-1.873, -0.774, 18.486], [-9.858, -10.342, 18.649], [-5.905, -7.978, 18.972], [-1.875, -5.549, 18.789], [-5.868, -3.205, 19.209], [-3.199, -3.116, 18.526], [-7.138, -0.741, 18.724], [-7.17, -10.353, 19.024], [-3.184, -7.894, 18.542], [-7.164, -5.518, 18.412], [-2.424, -1.99, 21.052], [-10.39, -11.603, 21.179], [-6.376, -9.189, 21.336], [-2.379, -6.776, 21.072], [-6.416, -4.428, 21.502], [-5.045, -1.971, 21.621], [-5.075, -11.584, 20.912], [-9.022, -9.164, 21.162], [-5.024, -6.779, 21.326], [-9.036, -4.342, 21.166], [-7.744, -11.613, 21.539], [-3.741, -9.249, 20.875], [-7.724, -6.79, 21.032], [-3.772, -4.386, 21.048], [-7.744, -1.996, 21.205]]}, "structure_relaxed_in_r2scan": {"lattice_angstrom": [[-8.005, 0.0, 0.0], [-4.002, -12.007, 0.0], [-2.47, -4.321, 39.95]], "species": ["Pt", "Pt", "Pt", "Pt", "Pt", "Ta", "Ta", "Ta", "Pt", "Pt", "Ta", "Ta", "Pt", "Pt", "Pt", "Pt", "Pt", "Pt", "Ta", "Pt", "Pt", "Pt", "Pt", "Ta", "Ta", "Pt", "Ta", "Pt", "Ta", "Pt", "Be", "Be", "Te", "Te", "Te", "Te", "Te", "Te", "Be", "Be", "Be", "Be", "Te", "Te", "Te", "Te", "Te", "Te", "Be", "Be", "Be", "Be", "Be", "Be", "Te", "Te", "Te", "Te", "Te", "Te", "Be", "Be", "Be", "Be", "Be", "Be", "Te", "Te", "Te", "Te", "Te", "Te", "Be", "Be", "Be", "Be", "Be", "Be", "Te", "Te", "Te", "Te", "Te", "Te", "Be", "Be", "Be", "Be", "Be", "Be", "Te", "Te", "Te", "Te", "Te", "Te", "Be", "Be", "Be", "Be", "Be", "Be", "Te", "Te", "Te", "Te", "Te", "Te", "Be", "Be", "Be", "Be", "Be", "Be", "Te", "Te", "Te", "Te", "Te", "Te", "Be", "Be", "Be", "Be", "Be", "Te", "Te", "Te", "Te", "Te", "Te", "Be", "Pt", "Pt", "Ta", "Ta", "Pt", "Pt", "Pt", "Ta", "Pt", "Pt", "Pt", "Ta", "Pt", "Ta", "Pt", "Pt", "Pt", "Pt", "Pt", "Ta", "Ta", "Ta", "Pt", "Ta", "Ta", "Pt", "Pt", "Pt", "Pt", "Pt", "Ta", "Ta", "Ta", "Ta", "Ta", "Pt", "Pt", "Pt", "Pt", "Pt", "Pt", "Pt", "Pt", "Pt", "Pt", "Ta", "Ta", "Ta", "Ta", "Ta", "Pt", "Pt", "Pt", "Pt", "Pt", "Pt", "Pt", "Pt", "Pt", "Pt"], "cartesian_positions_angstrom": [[-7.493, -1.063, -16.429], [-8.789, -3.42, -16.449], [-3.508, -8.235, -16.365], [-7.51, -5.871, -16.436], [-4.759, -10.602, -16.402], [-10.153, -5.845, -16.385], [-2.179, -1.019, -16.392], [-6.139, -3.406, -16.406], [-7.492, -10.726, -16.168], [-3.504, -3.451, -16.35], [-10.108, -10.631, -16.39], [-6.142, -8.219, -16.177], [-8.768, -8.241, -16.491], [-4.815, -5.787, -16.082], [-4.832, -1.067, -15.835], [-6.766, -4.537, -14.123], [-2.777, -6.923, -14.029], [-5.596, -11.755, -14.036], [-8.238, -2.134, -14.054], [-9.554, -4.52, -14.01], [-10.744, -11.823, -14.065], [-6.836, -9.326, -13.806], [-2.91, -2.174, -13.965], [-4.147, -9.409, -13.903], [-8.157, -6.962, -13.937], [-9.531, -9.39, -14.063], [-4.151, -4.542, -13.786], [-5.476, -7.024, -13.728], [-8.18, -11.746, -13.487], [-5.63, -2.228, -13.208], [-8.185, -4.069, -12.286], [-4.206, -12.009, -12.299], [-3.665, -1.7, -11.479], [-7.475, -2.037, -11.24], [-8.078, -9.949, -11.326], [-4.081, -5.97, -11.378], [-4.096, -9.95, -11.112], [-8.023, -6.116, -11.172], [-2.068, -5.984, -9.809], [-6.109, -10.003, -9.746], [-10.054, -10.005, -9.773], [-6.003, -5.997, -9.771], [-2.008, -3.956, -8.545], [-6.022, -12.047, -8.515], [-5.948, -0.028, -8.525], [-10.043, -7.988, -8.446], [-6.031, -7.996, -8.412], [-5.971, -3.992, -8.483], [-8.008, -4.017, -7.134], [-3.988, -11.993, -7.15], [-3.977, -4.013, -7.107], [-7.988, -12.001, -7.093], [-8.033, -7.994, -7.012], [-4.024, -8.013, -7.006], [-8.012, -5.991, -5.647], [-8.004, -1.99, -5.692], [-4.0, -6.003, -5.642], [-4.0, -2.006, -5.663], [-8.006, -10.009, -5.643], [-4.002, -10.026, -5.65], [-6.004, -10.006, -4.245], [-6.004, -6.004, -4.245], [-10.006, -10.006, -4.245], [-2.001, -6.004, -4.245], [-2.001, -2.001, -4.245], [-6.004, -2.001, -4.245], [-6.004, -8.005, -2.83], [-6.004, -4.002, -2.83], [-10.006, -8.005, -2.83], [-2.001, -4.002, -2.83], [-2.001, 0.0, -2.83], [-6.004, 0.0, -2.83], [-4.002, -12.007, -1.415], [-4.002, -8.005, -1.415], [-8.005, -12.007, -1.415], [-8.005, -8.005, -1.415], [-8.005, -4.002, -1.415], [-4.002, -4.002, -1.415], [-4.002, -10.006, 0.0], [-4.002, -6.004, 0.0], [-8.005, -10.006, 0.0], [-8.005, -6.004, 0.0], [-8.005, -2.001, 0.0], [-4.002, -2.001, 0.0], [-6.004, -2.001, 1.415], [-10.006, -10.006, 1.415], [-2.001, -2.001, 1.415], [-6.004, -10.006, 1.415], [-6.004, -6.004, 1.415], [-2.001, -6.004, 1.415], [-6.004, 0.0, 2.83], [-10.006, -8.005, 2.83], [-2.001, 0.0, 2.83], [-6.004, -8.005, 2.83], [-6.004, -4.002, 2.83], [-2.001, -4.002, 2.83], [-4.002, -4.002, 4.245], [-8.005, -12.007, 4.245], [-8.005, -4.002, 4.245], [-4.002, -12.007, 4.245], [-4.002, -8.005, 4.245], [-8.005, -8.005, 4.245], [-3.996, -1.996, 5.659], [-8.008, -10.014, 5.67], [-7.997, -1.991, 5.653], [-4.0, -10.012, 5.684], [-4.008, -6.006, 5.665], [-8.001, -6.002, 5.656], [-5.997, -2.062, 7.061], [-1.993, -2.057, 7.061], [-1.998, -5.929, 7.06], [-9.997, -9.999, 7.084], [-6.008, -5.948, 7.082], [-6.015, -10.027, 7.084], [-10.008, -7.979, 8.49], [-6.082, -3.988, 8.518], [-5.964, -0.029, 8.482], [-6.042, -8.016, 8.485], [-1.872, -3.983, 8.482], [-1.97, -0.029, 8.547], [-3.952, -4.017, 9.574], [-4.036, -7.979, 9.838], [-4.002, -0.052, 9.927], [-11.921, -11.934, 9.892], [-8.012, -8.017, 9.922], [-4.159, -5.924, 11.116], [-7.967, -10.063, 11.305], [-3.946, -9.933, 11.269], [-3.938, -2.13, 11.327], [-8.39, -6.008, 11.332], [-7.973, -1.847, 11.493], [-6.258, -4.854, 11.666], [-5.952, -2.98, 12.959], [-9.992, -10.085, 13.13], [-4.57, -0.498, 13.896], [-8.569, -7.718, 13.644], [-9.887, -5.345, 13.964], [-7.304, -10.15, 13.902], [-3.305, -2.909, 13.867], [-4.526, -5.374, 13.878], [-7.152, -0.517, 13.858], [-1.907, -0.55, 13.942], [-7.154, -5.258, 13.834], [-8.61, -2.945, 13.916], [-5.943, -7.781, 14.073], [-4.622, -10.139, 13.988], [-3.211, -7.721, 13.988], [-5.202, -1.762, 16.398], [-9.249, -8.984, 15.932], [-7.913, -6.626, 16.07], [-7.951, -11.382, 16.279], [-2.54, -6.582, 16.289], [-10.567, -11.377, 16.207], [-2.565, -1.76, 16.283], [-3.97, -4.178, 16.174], [-6.6, -8.966, 16.374], [-6.551, -4.152, 16.229], [-9.238, -4.156, 16.375], [-7.877, -1.833, 16.151], [-5.185, -6.569, 16.476], [-5.214, -11.398, 16.362], [-3.924, -9.034, 16.31], [-4.588, -0.552, 18.795], [-4.582, -10.168, 18.726], [-8.587, -7.761, 18.665], [-4.593, -5.336, 18.754], [-8.582, -2.963, 18.708], [-1.943, -0.58, 18.783], [-9.927, -10.156, 18.601], [-5.946, -7.783, 18.885], [-1.945, -5.359, 18.781], [-5.946, -2.985, 18.963], [-3.252, -2.935, 18.641], [-7.218, -0.536, 18.563], [-7.246, -10.15, 18.75], [-3.215, -7.729, 18.671], [-7.242, -5.34, 18.482], [-2.612, -1.722, 21.175], [-10.602, -11.335, 21.098], [-6.617, -8.955, 21.233], [-2.604, -6.537, 21.135], [-6.599, -4.147, 21.268], [-5.262, -1.719, 21.394], [-5.267, -11.293, 21.18], [-9.246, -8.911, 21.136], [-5.273, -6.476, 21.237], [-9.187, -4.109, 21.167], [-7.966, -11.352, 21.277], [-3.963, -8.935, 21.058], [-7.953, -6.536, 21.064], [-3.908, -4.14, 21.128], [-7.969, -1.709, 21.016]]}}, {"contact_face": "(001)", "contact_strains_percent": [-0.1, -5.1], "area_angstrom2": 96.1, "formula": "Be46Pt59Ta30Te54", "electron_barrier_eV": 2.33, "hole_barrier_eV": 0.08, "interface_energy_J_per_m2": 1.42, "k_mesh": [4, 2, 1], "largest_force_eV_per_angstrom": 0.105, "relaxation_settled": true, "thickest_mixed_layer_angstrom": 0.3, "contact_atoms": 89, "contact_atoms_over_3.6_angstrom_from_the_semiconductors": 56, "structure_from_the_learned_potential": {"lattice_angstrom": [[-8.005, 0.0, 0.0], [-4.002, -12.007, 0.0], [-2.959, 3.474, 39.632]], "species": ["Pt", "Pt", "Pt", "Ta", "Ta", "Ta", "Pt", "Pt", "Ta", "Ta", "Pt", "Pt", "Pt", "Pt", "Pt", "Pt", "Pt", "Pt", "Pt", "Pt", "Pt", "Ta", "Ta", "Ta", "Ta", "Pt", "Pt", "Ta", "Pt", "Pt", "Be", "Te", "Te", "Te", "Te", "Te", "Te", "Be", "Be", "Be", "Be", "Te", "Te", "Te", "Te", "Te", "Te", "Be", "Be", "Be", "Be", "Be", "Be", "Te", "Te", "Te", "Te", "Te", "Te", "Be", "Be", "Be", "Be", "Be", "Be", "Te", "Te", "Te", "Te", "Te", "Te", "Be", "Be", "Be", "Be", "Be", "Be", "Te", "Te", "Te", "Te", "Te", "Te", "Be", "Be", "Be", "Be", "Be", "Be", "Te", "Te", "Te", "Te", "Te", "Te", "Be", "Be", "Be", "Be", "Be", "Be", "Te", "Te", "Te", "Te", "Te", "Te", "Be", "Be", "Be", "Be", "Be", "Be", "Te", "Te", "Te", "Te", "Te", "Te", "Be", "Be", "Be", "Be", "Te", "Te", "Te", "Te", "Te", "Te", "Ta", "Ta", "Be", "Pt", "Pt", "Pt", "Pt", "Pt", "Ta", "Pt", "Pt", "Pt", "Ta", "Ta", "Pt", "Pt", "Pt", "Ta", "Pt", "Ta", "Pt", "Ta", "Pt", "Pt", "Ta", "Pt", "Pt", "Pt", "Pt", "Ta", "Ta", "Ta", "Ta", "Ta", "Ta", "Pt", "Pt", "Pt", "Pt", "Pt", "Pt", "Pt", "Pt", "Pt", "Pt", "Ta", "Ta", "Ta", "Ta", "Ta", "Pt", "Pt", "Pt", "Pt", "Pt", "Pt", "Pt", "Pt", "Pt", "Pt"], "cartesian_positions_angstrom": [[-4.321, -1.35, -16.337], [-4.319, -10.864, -16.118], [-8.283, -3.726, -15.934], [-2.993, -3.697, -16.072], [-7.014, -10.876, -16.106], [-2.993, -8.512, -16.048], [-8.295, -8.464, -15.886], [-4.356, -6.112, -16.395], [-7.023, -6.105, -16.328], [-7.019, -1.334, -16.271], [-9.706, -6.102, -16.447], [-1.67, -1.296, -16.295], [-9.672, -10.923, -16.061], [-5.637, -8.468, -15.599], [-5.638, -3.722, -15.681], [-5.79, -10.76, -13.784], [-10.009, -8.484, -13.668], [-1.919, -3.684, -13.718], [-5.801, -1.348, -13.965], [-5.79, -6.067, -13.985], [-8.519, -6.118, -13.976], [-3.134, -6.072, -13.957], [-3.12, -1.218, -13.864], [-11.119, -10.966, -13.733], [-7.194, -8.412, -13.377], [-0.499, -1.269, -13.709], [-8.49, -10.884, -13.554], [-7.164, -3.73, -13.392], [-4.582, -8.21, -12.721], [-4.542, -3.779, -13.002], [-5.85, -7.27, -11.038], [-7.805, -5.867, -11.455], [-8.003, -9.95, -11.134], [-3.951, -10.22, -11.14], [-3.842, -5.841, -11.318], [-3.937, -1.896, -11.231], [-7.99, -2.084, -11.228], [-9.983, -9.918, -9.681], [-5.983, -10.231, -9.757], [-5.959, -1.951, -9.782], [-1.966, -2.181, -9.77], [-5.978, -8.078, -8.623], [-6.012, -4.014, -8.554], [-10.015, -7.864, -8.565], [-9.998, -11.98, -8.399], [-2.002, -0.148, -8.386], [-2.0, -4.13, -8.485], [-8.044, -7.976, -7.169], [-3.953, -7.992, -7.141], [-4.016, -3.986, -7.136], [-7.99, -3.983, -7.127], [-8.006, -12.028, -6.977], [-3.995, -12.028, -6.984], [-7.988, -6.006, -5.679], [-8.0, -2.022, -5.624], [-4.017, -6.004, -5.676], [-4.009, -2.027, -5.625], [-7.995, -9.972, -5.671], [-4.008, -9.984, -5.662], [-6.004, -10.006, -4.245], [-6.004, -6.004, -4.245], [-10.006, -10.006, -4.245], [-2.001, -6.004, -4.245], [-2.001, -2.001, -4.245], [-6.004, -2.001, -4.245], [-6.004, -8.005, -2.83], [-6.004, -4.002, -2.83], [-10.006, -8.005, -2.83], [-2.001, -4.002, -2.83], [-2.001, 0.0, -2.83], [-6.004, 0.0, -2.83], [-4.002, -12.007, -1.415], [-4.002, -8.005, -1.415], [-8.005, -12.007, -1.415], [-8.005, -8.005, -1.415], [-8.005, -4.002, -1.415], [-4.002, -4.002, -1.415], [-4.002, -10.006, 0.0], [-4.002, -6.004, 0.0], [-8.005, -10.006, 0.0], [-8.005, -6.004, 0.0], [-8.005, -2.001, 0.0], [-4.002, -2.001, 0.0], [-6.004, -2.001, 1.415], [-10.006, -10.006, 1.415], [-2.001, -2.001, 1.415], [-6.004, -10.006, 1.415], [-6.004, -6.004, 1.415], [-2.001, -6.004, 1.415], [-6.004, 0.0, 2.83], [-10.006, -8.005, 2.83], [-2.001, 0.0, 2.83], [-6.004, -8.005, 2.83], [-6.004, -4.002, 2.83], [-2.001, -4.002, 2.83], [-4.002, -4.002, 4.245], [-8.005, -12.007, 4.245], [-8.005, -4.002, 4.245], [-4.002, -12.007, 4.245], [-4.002, -8.005, 4.245], [-8.005, -8.005, 4.245], [-4.01, -2.011, 5.661], [-8.007, -10.004, 5.641], [-8.003, -2.016, 5.656], [-3.99, -10.006, 5.655], [-4.003, -5.996, 5.648], [-8.012, -5.996, 5.646], [-6.012, -9.93, 7.057], [-9.983, -9.946, 7.097], [-6.009, -5.935, 7.084], [-6.01, -2.077, 7.111], [-2.004, -2.132, 7.083], [-10.013, -5.992, 7.104], [-1.981, -0.032, 8.393], [-10.101, -7.989, 8.508], [-5.938, -7.946, 8.475], [-9.988, -12.012, 8.486], [-6.147, -4.002, 8.58], [-1.928, -4.054, 8.588], [-8.008, -8.157, 9.564], [-4.043, -3.95, 9.635], [-3.94, -0.087, 9.831], [-4.02, -11.77, 9.814], [-7.778, -10.067, 11.069], [-4.216, -9.679, 11.047], [-3.836, -2.049, 11.307], [-4.469, -5.827, 11.644], [-8.082, -1.596, 11.496], [-8.54, -6.46, 11.677], [-1.872, -2.678, 13.36], [-5.953, -9.942, 13.297], [-4.621, -2.728, 13.588], [-8.645, -10.018, 13.521], [-11.25, -9.954, 13.461], [-4.612, -7.552, 13.81], [-3.381, -4.819, 13.852], [-7.283, -7.587, 13.81], [-9.968, -7.576, 13.788], [-0.67, -0.277, 13.856], [-8.659, -4.968, 13.904], [-3.365, -0.487, 13.916], [-6.003, -5.217, 13.898], [-5.997, -0.243, 13.965], [-6.914, -2.764, 13.589], [-3.365, -2.714, 15.697], [-7.305, -9.925, 15.868], [-5.99, -7.541, 16.217], [-4.673, -9.942, 15.787], [-2.013, -0.309, 16.229], [-8.685, -7.517, 16.177], [-2.016, -5.121, 16.282], [-7.331, -0.313, 16.327], [-3.317, -7.527, 16.237], [-9.99, -9.906, 16.024], [-8.701, -2.726, 15.831], [-4.69, -5.09, 16.314], [-4.686, -0.338, 16.35], [-7.335, -5.111, 16.402], [-6.018, -2.738, 16.059], [-10.005, -7.496, 18.638], [-6.0, -9.919, 18.432], [-6.005, -0.286, 18.705], [-1.992, -2.687, 18.392], [-6.003, -5.107, 18.743], [-11.335, -9.916, 18.362], [-3.313, -0.303, 18.8], [-7.325, -2.696, 18.355], [-3.321, -5.071, 18.805], [-7.33, -7.506, 18.655], [-8.684, -9.922, 18.359], [-0.678, -0.302, 18.782], [-4.66, -2.693, 18.324], [-8.694, -5.073, 18.83], [-4.688, -7.509, 18.662], [-10.004, -9.877, 20.909], [-2.002, -0.262, 21.17], [-6.013, -2.662, 20.859], [-2.002, -5.065, 21.204], [-6.0, -7.473, 21.087], [-8.683, -7.471, 21.108], [-4.682, -9.891, 20.857], [-4.682, -0.272, 21.238], [-8.693, -2.663, 20.805], [-4.679, -5.036, 21.263], [-3.319, -7.469, 21.082], [-7.319, -9.879, 20.809], [-7.342, -0.279, 21.274], [-3.316, -2.66, 20.758], [-7.34, -5.038, 21.302]]}, "structure_relaxed_in_r2scan": {"lattice_angstrom": [[-8.005, 0.0, 0.0], [-4.002, -12.007, 0.0], [-3.288, 3.06, 39.589]], "species": ["Pt", "Pt", "Pt", "Ta", "Ta", "Ta", "Pt", "Pt", "Ta", "Ta", "Pt", "Pt", "Pt", "Pt", "Pt", "Pt", "Pt", "Pt", "Pt", "Pt", "Pt", "Ta", "Ta", "Ta", "Ta", "Pt", "Pt", "Ta", "Pt", "Pt", "Be", "Te", "Te", "Te", "Te", "Te", "Te", "Be", "Be", "Be", "Be", "Te", "Te", "Te", "Te", "Te", "Te", "Be", "Be", "Be", "Be", "Be", "Be", "Te", "Te", "Te", "Te", "Te", "Te", "Be", "Be", "Be", "Be", "Be", "Be", "Te", "Te", "Te", "Te", "Te", "Te", "Be", "Be", "Be", "Be", "Be", "Be", "Te", "Te", "Te", "Te", "Te", "Te", "Be", "Be", "Be", "Be", "Be", "Be", "Te", "Te", "Te", "Te", "Te", "Te", "Be", "Be", "Be", "Be", "Be", "Be", "Te", "Te", "Te", "Te", "Te", "Te", "Be", "Be", "Be", "Be", "Be", "Be", "Te", "Te", "Te", "Te", "Te", "Te", "Be", "Be", "Be", "Be", "Te", "Te", "Te", "Te", "Te", "Te", "Ta", "Ta", "Be", "Pt", "Pt", "Pt", "Pt", "Pt", "Ta", "Pt", "Pt", "Pt", "Ta", "Ta", "Pt", "Pt", "Pt", "Ta", "Pt", "Ta", "Pt", "Ta", "Pt", "Pt", "Ta", "Pt", "Pt", "Pt", "Pt", "Ta", "Ta", "Ta", "Ta", "Ta", "Ta", "Pt", "Pt", "Pt", "Pt", "Pt", "Pt", "Pt", "Pt", "Pt", "Pt", "Ta", "Ta", "Ta", "Ta", "Ta", "Pt", "Pt", "Pt", "Pt", "Pt", "Pt", "Pt", "Pt", "Pt", "Pt"], "cartesian_positions_angstrom": [[-4.148, -1.275, -16.21], [-4.154, -10.781, -16.219], [-8.124, -3.627, -16.061], [-2.841, -3.613, -16.09], [-6.867, -10.797, -16.182], [-2.836, -8.434, -16.076], [-8.133, -8.41, -15.983], [-4.16, -6.032, -16.261], [-6.86, -6.016, -16.245], [-6.865, -1.248, -16.172], [-9.527, -6.016, -16.394], [-1.507, -1.19, -16.17], [-9.514, -10.852, -16.201], [-5.481, -8.406, -15.666], [-5.488, -3.648, -15.665], [-5.628, -10.728, -13.863], [-9.834, -8.443, -13.71], [-1.726, -3.622, -13.759], [-5.636, -1.288, -13.865], [-5.636, -6.012, -13.899], [-8.363, -6.08, -13.926], [-2.932, -6.02, -13.92], [-2.944, -1.143, -13.801], [-10.949, -10.912, -13.81], [-7.014, -8.375, -13.436], [-0.317, -1.199, -13.678], [-8.319, -10.817, -13.696], [-6.993, -3.662, -13.428], [-4.446, -8.244, -12.822], [-4.355, -3.694, -13.037], [-5.611, -7.344, -11.055], [-7.501, -5.805, -11.465], [-8.006, -9.89, -11.204], [-3.932, -10.24, -11.183], [-3.684, -5.751, -11.284], [-3.987, -1.82, -11.192], [-8.032, -2.127, -11.205], [-9.99, -9.891, -9.721], [-5.982, -10.23, -9.792], [-6.009, -1.929, -9.745], [-2.02, -2.161, -9.747], [-5.93, -8.088, -8.656], [-6.02, -3.992, -8.52], [-10.0, -7.862, -8.555], [-10.004, -11.947, -8.41], [-2.007, -0.125, -8.399], [-2.022, -4.103, -8.456], [-8.022, -7.982, -7.172], [-3.941, -8.005, -7.133], [-4.029, -3.99, -7.092], [-7.997, -3.993, -7.096], [-8.008, -12.011, -6.986], [-3.998, -12.01, -6.99], [-7.984, -6.017, -5.686], [-8.003, -2.008, -5.638], [-4.022, -6.014, -5.678], [-4.012, -2.009, -5.634], [-7.988, -9.966, -5.676], [-4.009, -9.98, -5.659], [-6.004, -10.006, -4.245], [-6.004, -6.004, -4.245], [-10.006, -10.006, -4.245], [-2.001, -6.004, -4.245], [-2.001, -2.001, -4.245], [-6.004, -2.001, -4.245], [-6.004, -8.005, -2.83], [-6.004, -4.002, -2.83], [-10.006, -8.005, -2.83], [-2.001, -4.002, -2.83], [-2.001, 0.0, -2.83], [-6.004, 0.0, -2.83], [-4.002, -12.007, -1.415], [-4.002, -8.005, -1.415], [-8.005, -12.007, -1.415], [-8.005, -8.005, -1.415], [-8.005, -4.002, -1.415], [-4.002, -4.002, -1.415], [-4.002, -10.006, 0.0], [-4.002, -6.004, 0.0], [-8.005, -10.006, 0.0], [-8.005, -6.004, 0.0], [-8.005, -2.001, 0.0], [-4.002, -2.001, 0.0], [-6.004, -2.001, 1.415], [-10.006, -10.006, 1.415], [-2.001, -2.001, 1.415], [-6.004, -10.006, 1.415], [-6.004, -6.004, 1.415], [-2.001, -6.004, 1.415], [-6.004, 0.0, 2.83], [-10.006, -8.005, 2.83], [-2.001, 0.0, 2.83], [-6.004, -8.005, 2.83], [-6.004, -4.002, 2.83], [-2.001, -4.002, 2.83], [-4.002, -4.002, 4.245], [-8.005, -12.007, 4.245], [-8.005, -4.002, 4.245], [-4.002, -12.007, 4.245], [-4.002, -8.005, 4.245], [-8.005, -8.005, 4.245], [-4.005, -1.995, 5.668], [-7.983, -10.002, 5.639], [-8.011, -2.006, 5.649], [-3.992, -10.004, 5.652], [-4.008, -6.002, 5.661], [-8.015, -6.002, 5.658], [-5.995, -9.928, 7.061], [-9.969, -9.956, 7.043], [-6.009, -5.953, 7.086], [-6.02, -2.051, 7.07], [-1.994, -2.11, 7.075], [-10.019, -5.993, 7.093], [-1.945, 0.002, 8.41], [-10.082, -8.021, 8.465], [-5.976, -7.97, 8.522], [-9.971, -11.982, 8.478], [-6.201, -3.98, 8.518], [-1.956, -4.035, 8.574], [-8.039, -8.147, 9.7], [-4.097, -3.903, 9.509], [-3.909, -0.09, 9.798], [-3.996, -11.727, 9.798], [-7.827, -10.133, 11.134], [-4.204, -9.518, 11.182], [-3.784, -2.068, 11.273], [-4.83, -5.659, 11.482], [-7.834, -1.451, 11.541], [-8.829, -6.508, 11.486], [-2.041, -2.9, 13.375], [-6.2, -10.154, 13.535], [-4.818, -2.928, 13.6], [-8.876, -10.17, 13.588], [-11.531, -10.126, 13.679], [-4.782, -7.687, 13.258], [-3.544, -5.076, 13.805], [-7.456, -7.703, 13.748], [-10.162, -7.714, 13.629], [-0.958, -0.504, 13.88], [-8.835, -5.193, 13.844], [-3.659, -0.737, 13.845], [-6.18, -5.385, 13.848], [-6.254, -0.442, 13.77], [-7.168, -3.013, 13.675], [-3.561, -2.945, 15.669], [-7.53, -10.215, 15.931], [-6.206, -7.768, 16.073], [-4.906, -10.107, 16.002], [-2.239, -0.567, 16.211], [-8.917, -7.753, 16.037], [-2.217, -5.348, 16.183], [-7.536, -0.498, 16.221], [-3.555, -7.711, 15.966], [-10.218, -10.143, 16.082], [-8.916, -2.945, 15.932], [-4.916, -5.312, 16.216], [-4.902, -0.596, 16.31], [-7.558, -5.366, 16.36], [-6.232, -2.923, 16.066], [-10.201, -7.773, 18.482], [-6.199, -10.178, 18.495], [-6.211, -0.574, 18.652], [-2.181, -2.98, 18.428], [-6.188, -5.39, 18.653], [-11.529, -10.194, 18.528], [-3.514, -0.595, 18.756], [-7.512, -2.978, 18.43], [-3.506, -5.384, 18.693], [-7.52, -7.788, 18.479], [-8.878, -10.203, 18.407], [-0.878, -0.581, 18.68], [-4.85, -2.995, 18.334], [-8.877, -5.368, 18.795], [-4.876, -7.778, 18.483], [-10.2, -10.159, 20.945], [-2.19, -0.557, 21.104], [-6.206, -2.969, 20.855], [-2.201, -5.356, 21.127], [-6.196, -7.766, 20.952], [-8.887, -7.729, 20.968], [-4.89, -10.196, 21.013], [-4.894, -0.548, 21.154], [-8.898, -2.967, 20.905], [-4.876, -5.356, 21.168], [-3.52, -7.77, 20.883], [-7.533, -10.138, 20.849], [-7.544, -0.585, 21.195], [-3.522, -2.95, 20.752], [-7.53, -5.343, 21.232]]}}, {"contact_face": "(001)", "contact_strains_percent": [6.1, -7.0], "area_angstrom2": 80.1, "formula": "Be45Pt48Ta23Te45", "electron_barrier_eV": 1.69, "hole_barrier_eV": 0.72, "interface_energy_J_per_m2": 0.94, "k_mesh": [4, 4, 1], "largest_force_eV_per_angstrom": 0.087, "relaxation_settled": true, "thickest_mixed_layer_angstrom": 0.8, "contact_atoms": 71, "contact_atoms_over_3.6_angstrom_from_the_semiconductors": 44, "structure_from_the_learned_potential": {"lattice_angstrom": [[4.002, 8.005, 0.0], [-8.005, 4.002, 0.0], [1.993, -2.591, 40.114]], "species": ["Pt", "Pt", "Ta", "Pt", "Pt", "Pt", "Ta", "Ta", "Pt", "Pt", "Ta", "Pt", "Pt", "Pt", "Pt", "Pt", "Pt", "Pt", "Ta", "Pt", "Ta", "Ta", "Pt", "Ta", "Be", "Te", "Te", "Te", "Te", "Te", "Be", "Be", "Be", "Be", "Be", "Te", "Te", "Te", "Te", "Te", "Be", "Be", "Be", "Be", "Be", "Te", "Te", "Te", "Te", "Te", "Be", "Be", "Be", "Be", "Be", "Te", "Te", "Te", "Te", "Te", "Be", "Be", "Be", "Be", "Be", "Te", "Te", "Te", "Te", "Te", "Be", "Be", "Be", "Be", "Be", "Te", "Te", "Te", "Te", "Te", "Be", "Be", "Be", "Be", "Be", "Te", "Te", "Te", "Te", "Te", "Be", "Be", "Be", "Be", "Be", "Te", "Te", "Te", "Te", "Te", "Be", "Be", "Be", "Be", "Be", "Te", "Te", "Te", "Te", "Te", "Be", "Be", "Be", "Pt", "Ta", "Ta", "Pt", "Ta", "Pt", "Pt", "Pt", "Pt", "Pt", "Pt", "Be", "Pt", "Ta", "Pt", "Ta", "Pt", "Ta", "Ta", "Pt", "Pt", "Pt", "Pt", "Pt", "Ta", "Ta", "Ta", "Ta", "Pt", "Pt", "Pt", "Pt", "Pt", "Pt", "Pt", "Pt", "Pt", "Pt", "Pt", "Pt", "Ta", "Ta", "Ta", "Ta", "Pt", "Pt", "Pt", "Pt"], "cartesian_positions_angstrom": [[-4.659, 9.562, -16.408], [-3.423, 2.065, -16.218], [-6.057, 6.85, -16.362], [-7.494, 4.149, -16.273], [-0.772, 7.574, -16.399], [-3.471, 7.105, -16.96], [-2.074, 4.934, -16.293], [-2.025, 9.974, -16.799], [-4.701, 4.561, -16.827], [0.602, 5.174, -15.882], [1.873, 7.753, -16.013], [-0.676, 2.708, -15.876], [-2.717, 8.49, -14.54], [-1.426, 6.149, -13.967], [-5.483, 8.195, -14.049], [-6.665, 5.65, -14.034], [-2.691, 3.626, -13.99], [-5.462, 3.131, -14.475], [-4.072, 5.88, -14.196], [-1.416, 1.028, -13.759], [-0.173, 8.883, -13.895], [-4.035, 10.709, -13.946], [1.304, 6.664, -13.608], [-0.051, 3.906, -13.468], [-3.731, 8.1, -12.53], [-0.038, 1.964, -11.413], [-4.004, 2.068, -11.39], [-0.014, 5.849, -11.343], [-4.01, 5.998, -11.327], [-3.96, 10.096, -11.192], [-2.039, 1.978, -9.951], [-2.027, 5.997, -9.923], [-6.02, 6.004, -9.953], [-1.927, 10.054, -9.885], [1.991, 5.991, -9.875], [-1.997, 3.986, -8.511], [-1.977, 8.009, -8.514], [1.985, 8.006, -8.5], [-5.988, 4.038, -8.482], [1.992, 3.981, -8.497], [-3.988, 4.015, -7.067], [-3.99, 8.0, -7.088], [3.998, 8.007, -7.08], [-0.007, 3.997, -7.076], [-0.002, 8.004, -7.068], [-0.001, 10.009, -5.663], [-3.994, 6.01, -5.661], [-4.003, 10.001, -5.673], [-0.002, 1.999, -5.663], [0.001, 5.999, -5.666], [2.001, 6.004, -4.245], [-2.001, 2.001, -4.245], [-2.001, 6.004, -4.245], [-2.001, 10.006, -4.245], [-6.004, 6.004, -4.245], [2.001, 8.005, -2.83], [-2.001, 4.002, -2.83], [-2.001, 8.005, -2.83], [-6.004, 4.002, -2.83], [-6.004, 8.005, -2.83], [-4.002, 8.005, -1.415], [0.0, 0.0, -1.415], [0.0, 4.002, -1.415], [0.0, 8.005, -1.415], [-4.002, 4.002, -1.415], [-4.002, 10.006, 0.0], [0.0, 2.001, 0.0], [0.0, 6.004, 0.0], [0.0, 10.006, 0.0], [-4.002, 6.004, 0.0], [-2.001, 6.004, 1.415], [-2.001, 10.006, 1.415], [-6.004, 6.004, 1.415], [2.001, 6.004, 1.415], [-2.001, 2.001, 1.415], [-2.001, 8.005, 2.83], [-6.004, 4.002, 2.83], [-6.004, 8.005, 2.83], [2.001, 8.005, 2.83], [-2.001, 4.002, 2.83], [0.0, 4.002, 4.245], [0.0, 8.005, 4.245], [-4.002, 4.002, 4.245], [-4.002, 8.005, 4.245], [4.002, 8.005, 4.245], [0.002, 5.999, 5.661], [-0.006, 10.008, 5.665], [-3.996, 5.997, 5.664], [-4.008, 10.012, 5.669], [-0.007, 2.0, 5.658], [-1.99, 5.99, 7.076], [1.995, 6.008, 7.08], [-6.011, 5.985, 7.06], [-2.007, 10.025, 7.083], [-2.007, 2.014, 7.071], [-2.028, 7.998, 8.472], [1.974, 8.026, 8.491], [1.998, 3.976, 8.477], [-1.996, 3.996, 8.522], [-5.974, 4.017, 8.525], [-4.022, 7.855, 9.889], [-0.021, -0.004, 9.878], [-0.052, 8.103, 9.887], [0.026, 3.938, 9.909], [-3.962, 4.076, 10.003], [-4.02, 9.909, 11.179], [-0.021, 6.041, 11.226], [0.054, 1.952, 11.331], [-4.04, 2.058, 11.389], [-3.898, 6.025, 11.505], [-5.938, 5.335, 12.675], [-2.162, 10.612, 12.524], [2.049, 6.099, 12.518], [-2.788, 2.299, 13.824], [-0.129, 6.979, 13.867], [-3.958, 9.434, 14.39], [-6.661, 3.853, 14.373], [-0.114, 2.134, 14.139], [-5.44, 6.368, 14.638], [-1.301, 9.292, 14.117], [2.505, 7.652, 14.133], [1.478, 4.906, 14.388], [-2.812, 7.056, 14.107], [-1.322, 4.543, 13.968], [-4.196, 4.269, 14.562], [0.579, 8.534, 16.009], [-2.107, 3.295, 16.171], [-4.733, 8.054, 16.936], [-6.053, 5.184, 16.906], [-3.375, 10.549, 17.015], [-2.096, 8.237, 16.48], [2.04, 6.397, 16.565], [-3.417, 5.555, 16.488], [-0.695, 0.916, 16.506], [-0.598, 5.978, 16.24], [-4.716, 2.932, 16.469], [0.527, 3.391, 16.571], [-0.102, 2.196, 18.955], [-0.059, 7.354, 18.577], [-4.112, 4.227, 18.925], [-4.111, 9.226, 19.315], [-2.742, 1.937, 18.41], [-2.714, 6.994, 18.87], [-6.722, 3.985, 19.528], [1.267, 5.041, 18.852], [-1.48, 4.463, 18.516], [-1.46, 9.59, 18.933], [-5.462, 6.55, 19.375], [2.609, 7.574, 18.973], [0.512, 3.565, 21.269], [0.58, 8.605, 20.852], [-3.434, 5.539, 21.27], [-3.476, 10.516, 21.916], [-2.146, 3.187, 20.961], [-2.092, 8.295, 21.333], [-6.066, 5.354, 21.74], [1.917, 6.268, 21.353], [-0.703, 0.963, 21.437], [-0.702, 6.058, 20.799], [-4.775, 2.989, 21.398], [-4.757, 7.951, 21.803]]}, "structure_relaxed_in_r2scan": {"lattice_angstrom": [[4.002, 8.005, 0.0], [-8.005, 4.002, 0.0], [1.983, -2.613, 40.072]], "species": ["Pt", "Pt", "Ta", "Pt", "Pt", "Pt", "Ta", "Ta", "Pt", "Pt", "Ta", "Pt", "Pt", "Pt", "Pt", "Pt", "Pt", "Pt", "Ta", "Pt", "Ta", "Ta", "Pt", "Ta", "Be", "Te", "Te", "Te", "Te", "Te", "Be", "Be", "Be", "Be", "Be", "Te", "Te", "Te", "Te", "Te", "Be", "Be", "Be", "Be", "Be", "Te", "Te", "Te", "Te", "Te", "Be", "Be", "Be", "Be", "Be", "Te", "Te", "Te", "Te", "Te", "Be", "Be", "Be", "Be", "Be", "Te", "Te", "Te", "Te", "Te", "Be", "Be", "Be", "Be", "Be", "Te", "Te", "Te", "Te", "Te", "Be", "Be", "Be", "Be", "Be", "Te", "Te", "Te", "Te", "Te", "Be", "Be", "Be", "Be", "Be", "Te", "Te", "Te", "Te", "Te", "Be", "Be", "Be", "Be", "Be", "Te", "Te", "Te", "Te", "Te", "Be", "Be", "Be", "Pt", "Ta", "Ta", "Pt", "Ta", "Pt", "Pt", "Pt", "Pt", "Pt", "Pt", "Be", "Pt", "Ta", "Pt", "Ta", "Pt", "Ta", "Ta", "Pt", "Pt", "Pt", "Pt", "Pt", "Ta", "Ta", "Ta", "Ta", "Pt", "Pt", "Pt", "Pt", "Pt", "Pt", "Pt", "Pt", "Pt", "Pt", "Pt", "Pt", "Ta", "Ta", "Ta", "Ta", "Pt", "Pt", "Pt", "Pt"], "cartesian_positions_angstrom": [[-4.709, 9.577, -16.333], [-3.487, 2.081, -16.242], [-6.133, 6.779, -16.339], [-7.496, 4.114, -16.294], [-0.771, 7.566, -16.351], [-3.522, 7.071, -16.799], [-2.144, 4.823, -16.274], [-2.09, 9.879, -16.785], [-4.744, 4.536, -16.824], [0.528, 5.068, -15.95], [1.869, 7.813, -16.01], [-0.733, 2.622, -15.868], [-2.718, 8.466, -14.442], [-1.507, 6.04, -14.038], [-5.548, 8.162, -14.044], [-6.727, 5.604, -14.045], [-2.772, 3.538, -13.981], [-5.515, 3.123, -14.46], [-4.129, 5.846, -14.15], [-1.444, 0.996, -13.723], [-0.179, 8.898, -13.859], [-4.074, 10.712, -13.91], [1.217, 6.627, -13.718], [-0.096, 3.871, -13.428], [-3.866, 8.097, -12.49], [-0.031, 1.952, -11.357], [-3.999, 2.107, -11.365], [0.011, 5.855, -11.345], [-4.014, 6.0, -11.285], [-3.992, 10.07, -11.146], [-2.035, 1.976, -9.936], [-2.002, 5.997, -9.929], [-6.022, 6.019, -9.916], [-1.936, 10.048, -9.883], [1.964, 5.991, -9.856], [-1.995, 3.996, -8.504], [-1.976, 8.004, -8.51], [1.974, 8.007, -8.482], [-5.996, 4.03, -8.472], [1.988, 3.992, -8.467], [-3.991, 4.012, -7.069], [-3.986, 8.002, -7.084], [3.992, 8.007, -7.076], [-0.011, 3.997, -7.063], [-0.009, 8.008, -7.061], [-0.001, 10.011, -5.655], [-3.994, 6.01, -5.658], [-4.001, 10.004, -5.667], [-0.003, 1.997, -5.654], [-0.001, 6.005, -5.656], [2.001, 6.004, -4.245], [-2.001, 2.001, -4.245], [-2.001, 6.004, -4.245], [-2.001, 10.006, -4.245], [-6.004, 6.004, -4.245], [2.001, 8.005, -2.83], [-2.001, 4.002, -2.83], [-2.001, 8.005, -2.83], [-6.004, 4.002, -2.83], [-6.004, 8.005, -2.83], [-4.002, 8.005, -1.415], [0.0, 0.0, -1.415], [0.0, 4.002, -1.415], [0.0, 8.005, -1.415], [-4.002, 4.002, -1.415], [-4.002, 10.006, 0.0], [0.0, 2.001, 0.0], [0.0, 6.004, 0.0], [0.0, 10.006, 0.0], [-4.002, 6.004, 0.0], [-2.001, 6.004, 1.415], [-2.001, 10.006, 1.415], [-6.004, 6.004, 1.415], [2.001, 6.004, 1.415], [-2.001, 2.001, 1.415], [-2.001, 8.005, 2.83], [-6.004, 4.002, 2.83], [-6.004, 8.005, 2.83], [2.001, 8.005, 2.83], [-2.001, 4.002, 2.83], [0.0, 4.002, 4.245], [0.0, 8.005, 4.245], [-4.002, 4.002, 4.245], [-4.002, 8.005, 4.245], [4.002, 8.005, 4.245], [0.003, 6.0, 5.659], [-0.003, 10.01, 5.66], [-3.997, 5.996, 5.658], [-4.01, 10.016, 5.663], [-0.004, 2.0, 5.656], [-1.991, 5.99, 7.072], [1.996, 6.013, 7.08], [-6.007, 5.981, 7.063], [-2.009, 10.019, 7.077], [-2.003, 2.013, 7.067], [-2.027, 7.996, 8.46], [1.971, 8.036, 8.489], [2.003, 3.98, 8.462], [-1.985, 3.996, 8.513], [-5.969, 4.007, 8.518], [-4.026, 7.861, 9.886], [-0.017, 0.016, 9.86], [-0.062, 8.099, 9.88], [0.04, 3.942, 9.889], [-3.94, 4.064, 9.999], [-4.062, 9.928, 11.164], [-0.039, 6.051, 11.199], [0.036, 1.973, 11.317], [-4.105, 2.046, 11.379], [-3.921, 6.015, 11.484], [-5.954, 5.403, 12.694], [-2.211, 10.524, 12.55], [2.01, 6.114, 12.515], [-2.821, 2.189, 13.855], [-0.187, 7.038, 13.815], [-4.037, 9.424, 14.418], [-6.717, 3.861, 14.353], [-0.148, 2.14, 14.154], [-5.467, 6.381, 14.674], [-1.361, 9.319, 14.231], [2.451, 7.621, 14.171], [1.37, 4.854, 14.301], [-2.862, 7.044, 14.154], [-1.498, 4.515, 13.95], [-4.246, 4.28, 14.609], [0.502, 8.467, 16.122], [-2.181, 3.255, 16.157], [-4.803, 7.969, 17.013], [-6.113, 5.186, 16.922], [-3.496, 10.48, 16.937], [-2.186, 8.169, 16.5], [1.902, 6.24, 16.544], [-3.471, 5.531, 16.55], [-0.728, 0.919, 16.524], [-0.702, 5.953, 16.132], [-4.787, 2.948, 16.539], [0.465, 3.431, 16.544], [-0.148, 2.2, 18.953], [-0.144, 7.218, 18.592], [-4.14, 4.207, 18.937], [-4.132, 9.244, 19.356], [-2.769, 1.942, 18.436], [-2.785, 6.945, 18.918], [-6.793, 3.917, 19.417], [1.23, 4.94, 18.914], [-1.502, 4.484, 18.484], [-1.499, 9.502, 18.899], [-5.513, 6.473, 19.385], [2.517, 7.518, 18.902], [0.489, 3.481, 21.351], [0.509, 8.514, 20.834], [-3.506, 5.501, 21.346], [-3.498, 10.5, 21.834], [-2.146, 3.213, 20.939], [-2.133, 8.223, 21.326], [-6.152, 5.219, 21.688], [1.866, 6.238, 21.337], [-0.785, 0.915, 21.369], [-0.784, 5.924, 20.847], [-4.789, 2.927, 21.343], [-4.787, 7.94, 21.791]]}}], "notes_on_the_results": {"notes": ["in cells 1 and 2 the two interfaces together are rich in the semiconductor's anions, as the search could choose among a face's endings and add atoms; a real contact with fewer to draw on could have another barrier", "at hole barriers under 0.00 eV the Fermi level is inside r²SCAN's own valence band, whose holes may hold the barrier up", "the search could add or remove atoms at the chemical potentials given, as if from a reservoir, and the interface energy includes what that gained; had the two crystals been their only source, with pure elements left over, the same cells would give 1.45 J/m², or less if those elements reacted in turn"]}, "run_times": ["structure search with the learned potential PET-MAD, 5 runs (156 to 192 atoms): 667 to 1,207 s each on 16 vCPUs (AMD EPYC).", "r²SCAN relaxation in our DFT code, 3 runs (161 to 192 atoms): 1,380 to 1,613 s each on 16 vCPUs (Intel Xeon).", "r²SCAN single point in our DFT code (192 atoms): 589 s on 60 vCPUs (AMD EPYC).", "r²SCAN single point in our DFT code, 2 runs (161 to 189 atoms): 144 to 260 s each on 60 vCPUs (AMD EPYC, Intel Xeon)."]}